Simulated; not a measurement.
{"formula": "Na8SnSi6O18", "space_group": "R-3m", "property": "spin–orbit splittings at the band edges", "method": {"name": "r²SCAN with spin–orbit coupling", "program": "dft", "known_error": "In our tests on 11 semiconductors with no atom heavier than tellurium, r²SCAN's split-off energies were typically 5% under the measured ones (in Carrier and Wei, arXiv:cond-mat/0403409), while its gaps are usually too narrow, and its spin splittings have had only one test against measurement (Sakano et al., arXiv:1205.3005)."}, "notes": ["The bands, and so the gap, were made self-consistent with spin–orbit coupling, with no atom moved.", "The crystal has an inversion, which with time reversal keeps every level twofold, so no band's spins are split.", "Coordinates of k are in the reciprocal axes of the conventional cell.", "The remaining notes are on the crystal's structure and ground state.", "The gap in r²SCAN is typically 20 to 30% too narrow, by our tests."], "structure": {"cell": {"a": 10.195, "c": 13.205}, "sites": [["Na", "6c", 0, 0, 0.2433], ["Na", "9d", 0.5, 0, 0.5], ["Na", "9e", 0.5, 0, 0], ["Sn", "3a", 0, 0, 0], ["Si", "18h", 0.1522, 0.8478, 0.5692], ["O", "18g", 0.2578, 0, 0.5], ["O", "18h", 0.0894, 0.9106, 0.099], ["O", "18h", 0.1125, 0.8875, 0.6761]], "relaxed_in": "r²SCAN", "starting_structure": "a calculated one from the Materials Project"}, "values": {"r²SCAN_gap_without_the_coupling_eV": 4.87, "r²SCAN_gap_with_the_coupling_eV": 4.87, "valence_top_at": "zone-boundary point k = (0, 0, 1.5)", "conduction_bottom_at": "Γ", "valence_spin_splitting_meV": 0, "valence_spin_splitting_coefficient_α_eV_Å": 0, "conduction_spin_splitting_meV": 0, "conduction_spin_splitting_coefficient_α_eV_Å": 0}, "ground_state": {"method": "r²SCAN", "program": "dft", "energy_above_hull_meV_per_atom": 0, "magnetic_order": "none"}, "notes_on_the_results": {"notes": ["Without the coupling, neither edge is a threefold level that lies clear of the other bands, so no split-off energy is given."]}, "run_times": {"this_property": ["r²SCAN+SOC single point with band energies (33 atoms, 3×3×3 k-mesh, with a search for the band edges over many further k-points): 15 s on 16 vCPUs (AMD EPYC)."]}}